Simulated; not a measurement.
{"formula": "BaPr2CuO5", "space_group": "P4/mbm", "property": "Bader charges", "method": {"name": "r²SCAN+U (U = 3 eV on Cu), with Bader's analysis of the density", "program": "our DFT code", "known_error": "In our tests on ten compounds of lanthanides with 4f in the core, our DFT code's charge on the lanthanide was 0.03 to 0.08 e higher than VASP's, and no other element's differed by more."}, "notes": ["Sites are numbered by element in the order of the structure's list, and are given only where an element's atoms differ by 0.05 e or more.", "A Bader charge is not an oxidation state: in a salt it's usually smaller, and in an alloy it also counts how the atoms share the space.", "Our own script averages the atoms' charges, and gives any maximum of the density on a bond between two like atoms of a non-metal or metalloid to those atoms.", "The remaining notes are on the crystal's structure and ground state.", "Pr is calculated as trivalent, with its 4f electrons held in the core, so their moment and levels are left out. Its PAW file is pslibrary's, regenerated with an added f projector that was set by agreement with VASP.", "Pr's filled 4f level can really lie above the anions' bands, and narrow the gap greatly.", "In our tests on ten oxides and oxychlorides of divalent Cu, the gap in r²SCAN with a U missed measured ones by 0.4 eV on average, and was from 1.0 too narrow to 0.4 too wide.", "r²SCAN+U can choose the wrong magnetic order, or give one to a crystal that really has none."], "caution": "The crystal's structure or ground state is in some doubt; see the notes after the results.", "structure": {"cell": {"a": 6.776, "c": 5.857}, "sites": [["Ba", "2a", 0, 0, 0], ["Pr", "4h", 0.1722, 0.6722, 0.5], ["Cu", "2d", 0, 0.5, 0], ["O", "2b", 0, 0, 0.5], ["O", "8k", 0.3612, 0.8612, 0.2398]], "relaxed_in": "r²SCAN+U (U = 3 eV on Cu)", "starting_structure": "a calculated one from the Materials Project"}, "values": {"mean_charges_e": {"Ba": 1.55, "Pr": 2.14, "Cu": 1.02, "O": -1.37}, "charges_of_unlike_sites_e": {"O1": -1.44, "O2": -1.35}, "mean_basin_volumes_Å3": {"Ba": 23.4, "Pr": 16.2, "Cu": 11.7, "O": 13.4}}, "ground_state": {"method": "r²SCAN+U", "program": "our DFT code", "energy_above_hull_meV_per_atom": 0, "magnetic_order_without_4f_moments": "ferromagnetic", "kind_of_order_is_decided_in_this_method": false}, "notes_on_the_results": {"notes": ["The remaining notes are on the crystal's structure and ground state.", "The magnetic order is undecided, since the lowest states are too close to rank with confidence.", "The gap depends on the order: in r²SCAN+U and on the same k-points, another state, with opposed spins and no net moment, has a gap that is 0.13 eV wider."]}, "run_times": {"this_property": ["Our DFT code, r²SCAN+U single point with Bader charges (18 atoms, 192 k-points, spin-polarised): 29 s on 16 vCPUs (AMD EPYC)."]}}